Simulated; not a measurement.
{"material": "amorphous SiO₂/largely crystalline HfO₂ with an oxide layer of 75% Mo and 25% Dy", "family": "dipole layers between amorphous silica and largely crystalline hafnia", "design": {"dopant": "Mo", "codopant": "Dy", "share": 25}, "added_cations_1e14_per_cm2": {"Dy": 1.81, "Mo": 5.44}, "method": "Learned potentials made this structure. NEP89 quenched the two films, and PET-MAD relaxed them, and then, with every mass set to 25 u, melted the middle of the stack at 5000 K, held it at 3200 K for 4.5 ps, cooled it to 1400 K in 9 ps and then to 100 K, and relaxed it. r²SCAN in our DFT code at 500 eV (PAW, Γ point, dipole correction) then relaxed it for up to 12 steps, towards 0.12 eV/Å. Atoms tagged 0 stayed where the potentials put them, and those tagged 2 moved as one body. The undoped stacks' and crystalline oxides' values were calculated beforehand in our DFT code, with the same PAW files. A threshold shift is the vacuum step of a blank, which is the same stack with a layer of HfO₂, less this stack's. The learned potential is poor for open 4f shells, so it melted Y in place of Dy, and only the DFT relaxation tells the two apart. There Dy is trivalent, with its 4f electrons held in the core, so their levels are left out of the gap.", "check_against_measurements": "This method missed its check: for six elements, differences between mean shifts were 0.32 V off, where 0.25 was allowed and predicting no change gives 0.44. That supports a large change's direction, and not its size. The other quantities are unchecked. Measured with Dy alone, in other stacks: about −0.25 V from a 1 nm cap, of which an unknown share reached the interface (Van Elshocht et al., Journal of Vacuum Science and Technology B 27, 209, 2009). No measured shift was compared for Mo.", "limits": "There is no silicon channel, gate metal or fixed charge, and the layer was put at the interface by hand. The potentials have no explicit long-range electrostatics. PET-MAD's energies favour large dipoles more than r²SCAN's do, so it probably exaggerates differences between layers. The slab's free faces can set its gap. The melt's height is fixed by an assumed volume for each oxide, which the added thickness mostly repeats.", "note": "This is one small glass. Its step scatters from glass to glass by 0.6 to 1.2 V, depending on the layer, so only the mean of many is a prediction. A state's shares are as our DFT code divides it among the atoms, and another division would give other shares.", "caution": "Some of these results are doubtful; see the notes after them.", "zero_of_the_shifts": "The blank only adds HfO₂ to HfO₂, which should shift nothing, yet its vacuum step lies 0.26 ± 0.05 V from that of the stack with no layer, for an unknown cause. So the zero of these shifts is unsure by about that much, and those from the blank were mostly more negative than the measured ones. This layer's mean shift is negative from the blank and positive from the stack with no layer, so the calculation doesn't show which way it moves a threshold.", "threshold_shift_of_all_cells_V": {"mean": -0.153, "standard_error": 0.077, "cells": 123, "mean_from_the_stack_with_no_layer": 0.105}, "r2SCAN": {"vacuum_step_hafnia_less_silica_eV": -1.823, "slab_gap_eV": 2.028, "highest_filled_state_shares": {"Si": 0.04, "O": 0.94, "Hf": 0.0, "Mo": 0.0, "Dy": 0.02}, "lowest_empty_state_shares": {"Si": 0.0, "O": 0.38, "Hf": 0.04, "Mo": 0.58, "Dy": 0.0}, "threshold_shift_V": 0.295, "largest_force_left_eV_per_angstrom": 0.112, "dopants": {"Dy": {"effective_coordination_number": 6.04, "oxygen_bond_angstrom": 2.31, "share_of_its_oxygens_on_Si": 0.5, "share_of_its_oxygens_on_Hf": 0.14}, "Mo": {"effective_coordination_number": 4.4, "oxygen_bond_angstrom": 1.825, "share_of_its_oxygens_on_Si": 0.03, "share_of_its_oxygens_on_Hf": 0.72}}, "Si_O_Si_bridges": 46, "oxygens_on_one_Si": 4, "O_O_bonds": 0}, "structure_from_the_learned_potentials": {"cell_angstrom": [10.5, 10.5, 30.0], "elements": "Si O O O O O O O O O Si O Si O O Si Si Si O O O O Si O O O O O Si O O Si O O O Si Si O O O O O O O O Si O Si O O Si Si Si O Si Si Si Si O O Si O O Si O O O Si O O Si O O O Hf Hf Hf O O Hf Hf O O O O Hf O O O Hf O O Hf O O O Hf O O Hf Hf Hf O Hf O O O O Hf O Hf O O O Hf Hf O O O O Hf O Hf O Hf O O O O Hf O O O O O O O Hf O O O O Hf Hf Mo Mo O O O O Dy Mo O Mo O O O O O O O Mo O O O O O Dy O O O O Mo", "tags": "10111111100010110000100100100100111111000100100010111111100011001100011121121111111122221112121212122121122122222111212221212212122211211121122211111111111111111111111111111", "positions_angstrom": [[9.027, 4.194, 11.614], [1.604, 3.578, 8.442], [8.958, 1.479, 9.636], [1.54, 2.894, 10.905], [7.985, 5.512, 11.53], [8.112, 9.573, 9.494], [7.66, 0.282, 11.694], [5.368, 4.789, 10.507], [5.636, 9.461, 10.358], [5.848, 6.997, 8.804], [1.526, 3.075, 6.908], [8.261, 9.441, 5.177], [8.71, 1.451, 11.258], [1.726, 1.472, 6.843], [9.8, 7.311, 11.843], [0.673, 8.175, 11.682], [8.939, 3.014, 5.823], [4.393, 4.19, 6.85], [9.164, 0.213, 7.3], [5.529, 4.785, 5.792], [4.232, 1.087, 10.369], [5.599, 0.946, 6.006], [9.341, 0.075, 5.683], [0.964, 9.418, 12.618], [7.541, 5.536, 7.362], [2.897, 3.779, 6.245], [4.712, 2.806, 12.264], [0.413, 10.182, 5.421], [8.28, 0.438, 8.621], [1.874, 7.164, 12.113], [4.138, 5.215, 8.083], [7.196, 8.347, 5.809], [1.587, 5.435, 10.222], [7.396, 8.073, 11.536], [1.17, 0.533, 9.874], [1.178, 1.368, 11.28], [1.56, 9.558, 9.306], [8.058, 2.88, 11.624], [1.435, 9.415, 7.661], [3.192, 10.084, 5.773], [8.231, 4.339, 5.12], [10.182, 1.316, 11.924], [5.116, 2.912, 7.546], [6.744, 0.899, 8.336], [8.528, 6.836, 9.426], [7.1, 5.345, 5.802], [7.702, 2.66, 6.847], [7.386, 6.855, 8.305], [3.05, 9.299, 9.871], [7.171, 6.848, 5.122], [0.992, 3.998, 9.893], [4.806, 5.885, 9.416], [4.077, 1.33, 12.002], [9.895, 4.149, 10.226], [4.396, 10.15, 9.622], [8.469, 6.98, 11.018], [7.158, 9.506, 10.817], [1.708, 10.411, 6.404], [7.702, 8.119, 7.339], [9.097, 1.572, 5.032], [4.884, 4.418, 12.074], [2.713, 0.471, 15.833], [4.488, 10.1, 8.002], [6.295, 1.896, 7.144], [0.643, 8.471, 10.063], [2.418, 1.099, 12.318], [5.653, 8.899, 5.827], [4.717, 10.113, 6.392], [10.487, 3.394, 6.334], [3.363, 5.006, 12.189], [2.657, 6.086, 11.231], [3.739, 6.757, 10.234], [4.662, 6.008, 24.968], [6.414, 6.039, 21.231], [5.14, 6.293, 19.628], [6.101, 9.511, 23.442], [10.437, 5.866, 19.366], [4.245, 8.121, 20.317], [3.865, 6.776, 18.082], [7.886, 0.649, 20.893], [2.401, 7.599, 20.894], [5.771, 5.15, 13.237], [6.294, 2.461, 21.325], [3.618, 5.918, 21.04], [2.221, 6.01, 24.917], [0.851, 2.51, 23.436], [9.913, 9.51, 24.968], [4.986, 0.761, 23.15], [1.07, 5.994, 21.259], [5.187, 2.486, 19.565], [1.768, 6.482, 16.692], [10.235, 7.76, 23.154], [2.772, 8.333, 17.21], [4.987, 7.759, 23.155], [6.455, 0.637, 19.313], [10.237, 4.261, 23.152], [10.492, 9.303, 19.259], [2.221, 2.51, 24.91], [8.284, 2.537, 17.407], [8.767, 4.259, 24.545], [6.104, 2.51, 23.446], [7.946, 3.966, 20.943], [9.913, 6.01, 24.968], [7.885, 7.688, 20.848], [9.943, 6.117, 17.397], [4.986, 4.259, 23.154], [2.262, 0.758, 22.954], [8.925, 2.316, 21.125], [0.852, 6.011, 23.442], [2.221, 9.514, 24.915], [3.514, 4.258, 24.542], [7.472, 2.513, 24.924], [7.514, 4.256, 22.961], [4.076, 0.089, 20.421], [2.514, 4.256, 20.766], [3.026, 5.053, 17.327], [7.514, 0.765, 22.961], [1.177, 2.643, 21.393], [7.513, 7.76, 22.96], [4.662, 9.509, 24.966], [3.515, 0.758, 24.54], [0.286, 1.808, 16.821], [6.101, 6.009, 23.444], [2.478, 3.132, 16.773], [3.516, 7.758, 24.543], [7.471, 9.513, 24.915], [1.327, 9.568, 21.046], [2.264, 4.262, 22.956], [4.571, 9.374, 18.011], [8.766, 7.759, 24.544], [9.915, 2.508, 24.965], [10.235, 0.759, 23.15], [9.398, 7.654, 19.475], [8.903, 5.721, 20.774], [4.662, 2.507, 24.968], [3.631, 2.545, 20.854], [1.719, 4.825, 18.986], [2.208, 1.038, 20.787], [7.472, 6.011, 24.917], [9.781, 3.828, 19.087], [6.928, 3.586, 19.235], [2.264, 7.76, 22.96], [0.851, 9.51, 23.44], [8.767, 0.759, 24.544], [2.38, 1.39, 17.283], [9.825, 2.205, 18.232], [6.529, 7.146, 14.868], [4.071, 5.499, 15.559], [5.505, 3.308, 16.9], [6.512, 8.008, 19.355], [7.967, 5.634, 13.915], [6.95, 4.133, 17.279], [1.388, 8.564, 15.628], [5.32, 9.601, 19.569], [4.027, 8.271, 15.583], [4.271, 4.33, 19.126], [1.387, 7.651, 19.134], [4.234, 7.596, 13.142], [1.79, 9.963, 18.104], [4.561, 0.157, 12.97], [9.355, 0.631, 19.061], [10.481, 7.466, 16.257], [7.81, 4.565, 15.808], [6.464, 9.509, 21.342], [9.855, 8.807, 17.266], [6.463, 5.695, 17.979], [3.903, 1.475, 18.203], [2.848, 9.556, 13.75], [1.327, 1.715, 19.051], [9.498, 7.142, 14.868], [9.594, 4.439, 13.074], [9.033, 9.511, 20.945], [4.821, 6.882, 14.615]]}, "structure_after_r2SCAN": {"cell_angstrom": [10.5, 10.5, 30.0], "elements": "Si O O O O O O O O O Si O Si O O Si Si Si O O O O Si O O O O O Si O O Si O O O Si Si O O O O O O O O Si O Si O O Si Si Si O Si Si Si Si O O Si O O Si O O O Si O O Si O O O Hf Hf Hf O O Hf Hf O O O O Hf O O O Hf O O Hf O O O Hf O O Hf Hf Hf O Hf O O O O Hf O Hf O O O Hf Hf O O O O Hf O Hf O Hf O O O O Hf O O O O O O O Hf O O O O Hf Hf Mo Mo O O O O Dy Mo O Mo O O O O O O O Mo O O O O O Dy O O O O Mo", "tags": "10111111100010110000100100100100111111000100100010111111100011001100011121121111111122221112121212122121122122222111212221212212122211211121122211111111111111111111111111111", "positions_angstrom": [[9.047, 4.181, 11.506], [1.604, 3.578, 8.442], [8.958, 1.474, 9.64], [1.484, 2.881, 10.903], [7.992, 5.498, 11.469], [8.121, 9.572, 9.498], [7.645, 0.283, 11.692], [5.356, 4.765, 10.462], [5.639, 9.443, 10.343], [5.848, 6.997, 8.804], [1.526, 3.075, 6.908], [8.261, 9.441, 5.177], [8.703, 1.442, 11.256], [1.726, 1.472, 6.843], [9.816, 7.283, 11.818], [0.674, 8.166, 11.652], [8.939, 3.014, 5.823], [4.393, 4.19, 6.85], [9.164, 0.213, 7.3], [5.529, 4.785, 5.792], [4.25, 1.096, 10.329], [5.599, 0.946, 6.006], [9.341, 0.075, 5.683], [0.961, 9.426, 12.557], [7.541, 5.536, 7.362], [2.897, 3.779, 6.245], [4.706, 2.78, 12.248], [0.413, 10.182, 5.421], [8.28, 0.438, 8.621], [1.913, 7.196, 12.122], [4.138, 5.215, 8.083], [7.196, 8.347, 5.809], [1.544, 5.423, 10.274], [7.414, 8.07, 11.529], [1.146, 0.511, 9.87], [1.16, 1.343, 11.277], [1.563, 9.548, 9.297], [8.062, 2.885, 11.6], [1.435, 9.415, 7.661], [3.192, 10.084, 5.773], [8.231, 4.339, 5.12], [10.168, 1.295, 11.932], [5.116, 2.912, 7.546], [6.744, 0.899, 8.336], [8.547, 6.849, 9.406], [7.1, 5.345, 5.802], [7.702, 2.66, 6.847], [7.386, 6.855, 8.305], [3.052, 9.304, 9.885], [7.171, 6.848, 5.122], [0.976, 3.987, 9.874], [4.801, 5.888, 9.394], [4.074, 1.3, 11.962], [9.863, 4.136, 10.098], [4.403, 10.146, 9.611], [8.479, 6.982, 10.992], [7.157, 9.503, 10.811], [1.708, 10.411, 6.404], [7.702, 8.119, 7.339], [9.097, 1.572, 5.032], [4.874, 4.374, 12.004], [2.889, 0.22, 15.621], [4.488, 10.1, 8.002], [6.295, 1.896, 7.144], [0.664, 8.429, 10.034], [2.43, 1.081, 12.273], [5.653, 8.899, 5.827], [4.717, 10.113, 6.392], [10.487, 3.394, 6.334], [3.373, 5.002, 12.178], [2.652, 6.084, 11.226], [3.716, 6.74, 10.209], [4.858, 5.785, 24.688], [6.587, 5.83, 20.949], [5.3, 6.047, 19.344], [6.297, 9.288, 23.161], [10.6, 5.644, 19.118], [4.437, 7.867, 20.07], [3.97, 6.556, 17.863], [8.034, 0.442, 20.608], [2.579, 7.37, 20.621], [5.799, 5.124, 13.135], [6.496, 2.244, 21.028], [3.791, 5.687, 20.77], [2.416, 5.787, 24.637], [1.047, 2.287, 23.156], [10.109, 9.287, 24.688], [5.182, 0.538, 22.87], [1.255, 5.775, 20.991], [5.39, 2.281, 19.231], [1.853, 6.272, 16.464], [10.431, 7.537, 22.873], [2.886, 8.124, 16.983], [5.183, 7.536, 22.874], [6.592, 0.409, 19.027], [10.432, 4.038, 22.872], [10.635, 9.097, 19.032], [2.416, 2.287, 24.629], [8.516, 2.406, 17.13], [8.963, 4.035, 24.265], [6.3, 2.287, 23.166], [8.178, 3.722, 20.672], [10.109, 5.786, 24.688], [8.037, 7.462, 20.57], [10.02, 5.881, 17.167], [5.182, 4.036, 22.874], [2.458, 0.534, 22.674], [9.124, 2.058, 20.9], [1.048, 5.788, 23.162], [2.417, 9.29, 24.634], [3.71, 4.034, 24.262], [7.668, 2.289, 24.644], [7.71, 4.032, 22.681], [4.234, -0.201, 20.196], [2.713, 4.014, 20.48], [3.141, 4.863, 17.053], [7.71, 0.542, 22.681], [1.387, 2.42, 21.124], [7.709, 7.536, 22.68], [4.858, 9.286, 24.685], [3.71, 0.535, 24.259], [0.475, 1.618, 16.555], [6.297, 5.785, 23.164], [2.693, 2.897, 16.517], [3.712, 7.535, 24.263], [7.667, 9.29, 24.634], [1.5, 9.342, 20.795], [2.46, 4.038, 22.675], [4.701, 9.144, 17.755], [8.962, 7.536, 24.264], [10.111, 2.285, 24.685], [10.431, 0.536, 22.87], [9.573, 7.43, 19.262], [9.083, 5.503, 20.54], [4.858, 2.284, 24.688], [3.834, 2.294, 20.548], [1.866, 4.595, 18.732], [2.406, 0.811, 20.503], [7.668, 5.788, 24.636], [9.958, 3.59, 18.919], [7.145, 3.414, 18.98], [2.46, 7.536, 22.679], [1.047, 9.287, 23.16], [8.963, 0.536, 24.264], [2.516, 1.176, 17.038], [10.032, 1.996, 17.99], [6.612, 7.044, 14.762], [4.202, 5.314, 15.348], [5.669, 2.804, 16.905], [6.678, 7.77, 19.054], [8.076, 5.579, 13.802], [7.068, 3.817, 16.995], [1.464, 8.362, 15.437], [5.474, 9.354, 19.3], [4.062, 8.033, 15.347], [4.414, 4.11, 18.874], [1.539, 7.444, 18.878], [4.415, 7.538, 12.931], [1.906, 9.763, 17.88], [4.583, 0.098, 12.875], [9.485, 0.432, 18.766], [10.576, 7.267, 16.057], [7.681, 4.178, 15.393], [6.641, 9.277, 21.059], [9.958, 8.588, 17.083], [6.536, 5.395, 17.614], [3.987, 1.206, 18.037], [2.945, 9.356, 13.578], [1.454, 1.528, 18.802], [9.565, 7.016, 14.675], [9.708, 4.438, 12.921], [9.194, 9.316, 20.675], [4.956, 6.687, 14.358]]}, "notes_on_the_results": {"known_limit": "Where our DFT code holds a lanthanide's 4f shell in the core, it uses pslibrary's PAW files with an added f projector. That projector was set by agreement with VASP, so a repeat in VASP isn't wholly independent. "}, "run_times": ["melt and quench of 2 cells with the learned potential PET-MAD, 64 runs (173 atoms): 3,286 to 8,444 s each on 4 vCPUs (AMD EPYC, Intel Xeon).", "r²SCAN relaxation in our DFT code, 126 runs (173 atoms): 131 to 970 s each on 16 vCPUs (AMD EPYC, Intel Xeon).", "HSE06 single point in our DFT code, 4 runs (173 atoms): 811 to 1,374 s each on 16 vCPUs (AMD EPYC, Intel Xeon)."]}